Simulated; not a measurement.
{"film": "amorphous In–Ga–Zn oxide (In:Ga:Zn = 2:1:3)", "defect": "two added H, from a split H₂", "method": "Plane-wave PAW DFT in VASP 6.6.1, with the potentials In_d, Ga_d_GW, Zn, O and H, at 450 eV, in a periodic amorphous cell of about 72 metal atoms, made self-consistent at the one k-point (¼, ¼, ¼). Each run begins with a rough one in PBEsol, which in a charged cell gives a BRMIX warning, as it starts from neutral atoms. Every run is a single point at a structure that r²SCAN relaxed in our DFT code, in a cell that a learned potential had quenched. A defect's structure is a minimum from a search about one site. It needn't be the lowest there, nor its charge the stable one. The cell has one defect for about 100 O, and a uniform background cancels any charge. Its O are matched to the perfect film's by the least movement, which also names any vacant site, and a distance from the defect is from the nearest of that site and its H. r²SCAN and LAK are meta-GGAs, and HSE06 is a screened hybrid. A shift is a core electron's binding energy, as XPS sees it, less its element's mean in the perfect cell. An initial-state shift has no hole, and is that of the depth of r²SCAN's 1s level, for the metals too. A shift with the hole comes from the cost in total energy of taking an electron from one atom's O 1s, In 3d, Ga 2p or Zn 2p shell and out of the cell, while the valence electrons relax, without spin, and the atoms and the other core electrons are held. That cost less the 1s level's depth is set against its mean over eight O, or two atoms of that metal, drawn at random from the perfect cell, and the difference is added to the initial-state shift. A defect's cell is aligned with the perfect one on the levels of the half of the atoms that lie furthest from the defect. The atoms described are any hydroxyl's O, the nearest metal to any H on metal and, where electrons are trapped, the nearby metal or pair of metals whose spheres gain most s electrons in r²SCAN. Beside an H, those must also match the metals that hold the electrons in our DFT code. If that leaves no O or no metal, the most changed one is added, which is that within 4 Å whose 1s level the defect moves most, up or down. In, Ga and Zn count as bonded to O within 2.65, 2.35 and 2.5 Å, and to H within 2.45, 2.2 and 2.25, and H to O within 1.3.", "film's_making": "The film is modelled by 7 cubic, periodic and stoichiometric cells of 162 atoms, with no surface and no hydrogen of their own. A learned potential cooled each from a melt, at 10 K/ps from 1,900 to 700 K, at no pressure. 3 more of this film's cells were dropped for beginning to crystallise. r²SCAN relaxed the cells to zero pressure, though a cube keeps a shear stress of about 1 GPa, and aged them: it put a vacancy (neutral, and +2) or a proton at each O, or a hydride beside each metal atom, relaxed, undid that and relaxed again, and kept any form that was over 0.04 eV lower with no O–O or metal–metal bond. A wider search can still find lower ones. A sputtered or ALD film isn't made so, and its structure may differ.", "known_errors": "An initial-state shift can have the wrong sign beside a defect: in our first 450 or so defects, r²SCAN's hole added 0.4 to 1.0 eV at a hydroxyl, and took 0.3 to 1.0 eV from a metal with trapped electrons, 0.2 ± 0.1 from a hydride's metal and 0.1 ± 0.2 from an O beside a vacancy. Beside a charged defect that was alone, with no free carriers, the shifts would be roughly 0.2 eV higher for each positive charge and lower for each negative one, which can be 100% of them, and that isn't added. The few drawn atoms leave the zero of the shifts with a hole unsure by about 0.04 eV, or 8% of a shift of 0.5 eV. In five defects' cells, a cutoff of 600 eV or four k-points moved r²SCAN's shifts by at most 0.01 eV, or 2% of their mean size. Between gases, such shifts were within about 5% of those of PySCF with all electrons, though each metal had only two or three gases. No larger cell was tried, and no second code has repeated a film.", "lab_check": "Against hydroxyls' measured O 1s shifts in eight crystalline hydroxides and oxyhydroxides, r²SCAN's were 14% (0.16 eV) off on average, mostly too small, which passes our bar of 25%. LAK's and HSE06's were 12% off. In amorphous InGaZnO₄, ZnGa₂O₄ and ZnAl₂O₄, seven separations of O 1s from a metal's line, less the same in that metal's own oxide, were 92% (0.23 eV) off in r²SCAN, which misses that bar, though the sources themselves scatter by 0.1 to 0.3 eV. The shifts of metal–metal bonds in GaSe and InSe had the right sign and were 33% too small, but are too few for a test. No shift at a vacancy or a hydride was checked.", "series": "XPS shifts: split H₂ molecules in amorphous In–Ga–Zn oxide (In:Ga:Zn = 2:1:3)", "cell": {"name": "cell 1, site 151", "atoms_with_no_defect": "In24 Ga12 Zn36 O90", "side_Å": 12.56, "film's_density_g/cm³": 6.06}, "charge": "0", "hydrogen_is": "one H on metal and a hydroxyl", "atoms_within_4_Å_of_the_defect_or_described_below,_by_their_numbers_in_this_cell,_xyz_in_Å": "H 162: 0.00 0.00 0.00; H 163: 0.63 -1.20 -0.83; O 115: -0.32 0.70 0.62; Zn 49: -0.67 -0.81 -1.90; Zn 60: 1.17 -2.71 0.01; Zn 62: 0.88 -0.14 2.06; O 87: -2.12 -1.31 -0.53; O 93: -0.03 1.04 -2.38; In 7: -2.30 0.06 1.23; O 151: 3.00 -2.37 -0.92; O 109: 0.46 -2.03 1.81; In 20: -0.80 2.47 -1.09; O 75: -0.27 -1.92 -3.49; O 108: -0.09 -4.01 -0.78; O 141: 2.70 0.27 1.44; Zn 45: 3.58 -0.72 -0.09; Zn 70: 0.08 -3.66 -2.76; Zn 71: 1.94 1.23 -2.47; Ga 31: 2.60 1.94 0.55; O 128: 1.38 3.01 -0.48; O 150: 3.28 1.05 -1.12; In 14: -2.18 -3.48 -0.53; O 117: -1.25 3.54 0.57; Zn 64: 1.20 -1.39 -4.59; O 120: 2.42 -3.85 1.31; O 84: -2.12 -1.01 3.06; Zn 41: -1.23 -2.63 2.60; O 76: 2.24 0.27 -4.07; O 103: 1.98 -3.95 -3.37", "about_this_form": ["A wider search in r²SCAN has since found a lower form at this site and charge."], "atoms": [{"line": "O 1s of atom 115", "is": "a hydroxyl's O", "neighbours_(and_how_many_O_each_metal_has)": "Zn at 2.05 Å (4 O), In at 2.16 Å (5 O), In at 2.51 Å (6 O); H at 0.988 Å", "from_the_defect_Å": 0.99, "in_the_perfect_film": "Zn at 1.96 Å (4 O), In at 2.08 Å (5 O), In at 2.21 Å (6 O)", "moved_from_there_Å": 0.21, "initial-state_shift_in_r²SCAN_eV": 1.06, "of_which_the_change_from_the_perfect_film_eV": 1.41, "shift_with_the_hole_eV": {"r²SCAN": 1.51, "LAK": 1.65, "HSE06": 1.54}}, {"line": "Zn 2p of atom 49", "is": "the nearest metal to an H on metal", "neighbours": "O at 1.98, 2.02, 2.05 and 2.36 Å; H at 1.72 Å; nearest metal Zn at 2.93 Å", "from_the_defect_Å": 1.72, "in_the_perfect_film": "O at 1.94, 1.96, 2.01 and 2.21 Å; nearest metal Zn at 2.88 Å", "moved_from_there_Å": 0.31, "initial-state_shift_in_r²SCAN_eV": 0.28, "of_which_the_change_from_the_perfect_film_eV": 0.03, "shift_with_the_hole_eV": {"r²SCAN": 0.12, "LAK": 0.11, "HSE06": 0.1}}], "other_atoms_within_4_Å": {"columns": "the atom (and its neighbours), its distance from the defect in Å, its initial-state shift in r²SCAN, and the change in that from the perfect film, in eV", "rows": ["Zn 60 (4 O and 1 H, was 4 O) 1.81 -0.22 -0.06", "Zn 62 (4 O) 2.25 0.01 0.26", "O 87 (In2Zn2) 2.54 0.30 0.04", "O 93 (InZn3) 2.60 0.20 0.10", "In 7 (5 O) 2.60 0.22 0.35", "O 151 (InGaZn2, was GaZn2) 2.64 -0.01 -0.18", "O 109 (InZn3) 2.76 0.00 -0.04", "In 20 (6 O) 2.82 0.17 0.32", "O 75 (InZn3) 2.90 -0.03 -0.01", "O 108 (In2Zn2) 2.90 -0.33 -0.03", "O 141 (GaZn2, was InGaZn2) 3.07 0.16 0.03", "Zn 45 (4 O) 3.09 0.02 0.01", "Zn 70 (5 O) 3.17 -0.84 -0.01", "Zn 71 (4 O) 3.21 -0.45 0.01", "Ga 31 (5 O) 3.29 0.10 0.03", "O 128 (InGa2Zn) 3.34 0.49 0.05", "O 150 (InGaZn2) 3.50 -0.04 -0.02", "In 14 (6 O) 3.63 -0.02 0.13", "O 117 (In2Zn) 3.79 -0.72 0.14", "Zn 64 (4 O) 3.81 0.10 -0.02", "O 120 (InGaZn2) 3.85 -0.27 -0.02", "O 84 (In2Zn2) 3.86 0.25 0.03", "Zn 41 (4 O) 3.90 0.18 0.04", "O 76 (GaZn3) 3.91 -0.30 -0.03", "O 103 (InGaZn) 3.98 -0.53 -0.30"]}, "initial-state_shifts_in_r²SCAN_of_the_cell's_89_O_other_than_a_hydroxyl's": {"mean_change_from_the_perfect_film_of_the_14_within_4_Å_eV": -0.02, "greatest_eV": {"here": 0.6, "at_the_same_sites_in_the_perfect_film": 0.59}, "number_over_+0.8_eV": {"here": 0, "at_the_same_sites_in_the_perfect_film": 0}}, "mean_seconds_for_one_hole_on_16_vCPUs,_with_the_last_two_starting_from_r²SCAN's_orbitals": {"the start in PBEsol": 200, "r²SCAN": 328, "LAK": 380, "HSE06": 1999}, "run_times": ["r²SCAN ground state, with core levels and field gradients, in VASP, 2 runs (162 to 164 atoms): 411 to 709 s each on 16 vCPUs (AMD EPYC).", "single points with a core hole in r²SCAN, then LAK, then HSE06, in VASP, 2 runs (164 atoms): 2,193 to 3,626 s each on 16 vCPUs (Intel Xeon).", "LAK ground state, with core levels and field gradients, in VASP (164 atoms): 791 s on 16 vCPUs (AMD EPYC).", "HSE06 ground state, with core levels and field gradients, in VASP (164 atoms): 3,269 s on 16 vCPUs (Intel Xeon)."]}